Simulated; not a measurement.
{"formula": "BaZrSe3", "space_group": "C222_1", "property": "plasma frequency and Fermi velocity", "method": {"name": "r²SCAN+rVV10", "program": "The DFT code and BoltzTraP2 26.3.1", "known_error": "In our tests on 28 metals, its plasma frequencies missed the measured ones by 13% in the median and were mostly too high, most of all in the magnets Fe and FeSn, at 1.7 and 2.6 times the measured."}, "caution": "Some of these results are doubtful; see the notes after them.", "structure": {"cell": {"a": 7.167, "b": 12.399, "c": 6.363}, "sites": [["Ba", "4b", 0, 0.1689, 0.25], ["Zr", "4a", 0.5289, 0, 0], ["Se", "4b", 0, 0.6728, 0.25], ["Se", "8c", 0.2393, 0.0866, 0.7639]], "relaxed_in": "r²SCAN+rVV10", "starting_structure": "a calculated one from the Alexandria database"}, "values": {"plasma_frequency_eV": null, "rms_fermi_velocity_1e5_m_per_s": null, "resistivity_times_mean_free_path_1e-16_ohm_m2": null}, "ground_state": {"method": "r²SCAN+rVV10", "program": "dft", "energy_above_hull_meV_per_atom": 74, "magnetic_order": "none"}, "notes_on_the_results": {"notes": ["The sums over the Fermi surface are at 300 K, without spin–orbit coupling. The plasma frequency is Drude's, unscreened. All electrons are taken to have one mean free path λ, which isn't calculated. Correlations that make electrons heavier are left out. The figures below failed a check, so they are only a guide, and aren't given as values.", "The plasma frequency is 0.38 eV along b, 0.34 along c and 0.34 along a, with a root mean square of 0.35. The root-mean-square velocity is 2.48 × 10⁵ m/s. On their own k-mesh, these sums have 0.022 states per eV and atom at the Fermi level.", "The resistivity times λ is 917 × 10⁻¹⁶ Ω m² along b, 1100 along a and 1300 along c, with a harmonic mean of 1100. A product of over 999 isn't given as a value, since it is only rough, and the k-mesh's noise can make it far too low.", "These figures fail our check of the slopes at some points, where the interpolated ones are about 6% too shallow.", "The remaining notes are on the crystal's structure and ground state.", "The crystal lies 74 meV per atom above another structure of this formula, one from the Materials Project in space group Pnma.", "The ground state's bands, in r²SCAN+rVV10, touch or overlap only slightly, and that functional can close a real gap."]}, "run_times": {"this_property": ["r²SCAN+rVV10 single point with band energies, 23 runs (10 atoms, 180 k-points): from 9 s (bands at 58 k-points) to 2.5 min (bands at 1,892 k-points) on 16 vCPUs, summing to 20 min.", "BoltzTraP2, band interpolation and Boltzmann transport, 5 runs (10 atoms, 5 bands): from 2 s (58 irreducible k-points) to 31 s (2,304 irreducible k-points) on 4 vCPUs (AMD EPYC), summing to 41 s.", "BoltzTraP2, band interpolation and Boltzmann transport, 2 runs (10 atoms, 5 bands): 2.3 min (6,325 irreducible k-points) and 12 min (13,244 irreducible k-points) on 32 vCPUs (AMD EPYC).", "Together these used 13 vCPU-hours."]}}